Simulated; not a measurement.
{"formula": "CaSiN2", "space_group": "Pbca", "property": "point defect", "of": {"defect": "N vacancy", "site": ["N", "8c", 0.1953, 0.5732, 0.4091]}, "method": {"name": "r²SCAN supercell at one k-point, searched from several starting structures in PBEsol, corrected for its size, and set against HSE06's band edges", "program": "VASP 6.6.1, with our DFT code for the band edges and the permittivity, and pydefect 0.10.1 for the correction", "known_error": "Seven anion vacancies' levels were 0.6 eV from measured ones on average; formation energies were 0.5 eV off for Schottky and Frenkel pairs, nearly all in halides, and a like calculation of neutral oxygen vacancies was 0.8 eV off."}, "notes": ["The remaining notes are on the crystal's structure and ground state.", "A real form can lie above another if it is made at high pressure or temperature. DFT can also misrank two forms, as r²SCAN puts rutile above anatase, and hcp Co above bcc.", "The gap in r²SCAN is typically 20 to 30% too narrow, by our tests."], "caution": "Some of these results are doubtful; see the notes after them.", "values": {"host_band_gap_eV": 4.75, "stable_charges": [3, 1, 0, -1], "further_charges_may_be_stable": true, "transition_levels": [{"charges": "+3/+1", "above_valence_band_eV": 1.34, "below_conduction_band_eV": 3.41}, {"charges": "+1/0", "above_valence_band_eV": 3.5, "below_conduction_band_eV": 1.25}, {"charges": "0/-1", "above_valence_band_eV": 3.55, "below_conduction_band_eV": 1.19}], "formation_energy_with_fermi_level_at_valence_band_top_eV": {"+3": -3.24, "+2": -1.81, "+1": -0.56, "0": 2.94, "-1": 6.5}, "formation_energy_with_fermi_level_in_mid_gap_eV": 1.81, "growth_for_these_energies": {"favours_the_defect": "most", "chemical_potentials_from_elements_at_0_K_eV": {"N": -2.26}, "in_equilibrium_with": ["solid CaSi from the Materials Project"]}, "opposite_growth": {"chemical_potentials_from_elements_at_0_K_eV": {"N": -1.03}, "in_equilibrium_with": ["N₂ gas at 1000 K and 1 bar"], "adds_to_formation_energy_eV": 1.23}, "unpaired_electrons": {"+3": 0, "+1": 0, "0": 1, "-1": 0}, "capture_of_a_carrier": {"charge_before": 3, "captures": "electron", "zero_phonon_line_eV": 3.32, "relaxation_energy_eV": 1.48, "mean_phonon_energy_meV": 54, "huang_rhys_factor": 27.2, "classical_barrier_to_nonradiative_capture_eV": 0.57, "emission_peak_if_radiative_eV": 1.84, "emission_width_at_300_K_eV": 0.76}}, "structure": {"cell": {"a": 5.121, "b": 10.196, "c": 14.788}, "sites": [["Ca", "8c", 0.1521, 0.2257, 0.1875], ["Ca", "8c", 0.241, 0.509, 0.5651], ["Si", "8c", 0.1837, 0.23, 0.4373], ["Si", "8c", 0.2272, 0.5163, 0.812], ["N", "8c", 0.0949, 0.5232, 0.2156], ["N", "8c", 0.1486, 0.7231, 0.0354], ["N", "8c", 0.1953, 0.5732, 0.4091], ["N", "8c", 0.2234, 0.1799, 0.8382]], "relaxed_in": "r²SCAN", "starting_structure": "a measured one from the Crystallography Open Database"}, "ground_state": {"method": "r²SCAN", "program": "our DFT code", "energy_above_hull_meV_per_atom": 14, "magnetic_order": "none"}, "notes_on_the_results": {"notes": ["Charges from +3 to −1 were calculated, in a supercell of 128 atoms whose images lie 10.2 Å apart. There, at one mean-value k-point, away from Γ, VASP relaxed 16 defect structures with PBEsol, and then, with r²SCAN, the best at each charge that the defect held. A relaxation stops, often at its first step in the second functional, once it is predicted to gain under 4 meV more in the first or 8 meV in the second, and that gain is counted. One that runs out of steps may have up to 50 meV left. The size correction (after Kumagai and Oba) uses a static permittivity of 10.9 to 17.4 by axis. Of three sites it is on the one that is lowest at a charge of +3, by 0.05 and 0.45 eV in PBEsol. Its other charges were started only there, and on another site its levels may differ. Of the four sites that N has, only three were calculated.", "Aligned by the mean electrostatic potential, HSE06's valence-band top lies 0.59 eV below r²SCAN's, and its conduction-band bottom 0.15 eV above r²SCAN's, whose gap is 4.01 eV with the supercell's settings. Unless it is said below, a deep level stays put while those edges move, so its depth changes by that edge's shift.", "The level (+3/+1) takes more than one electron at once, but there the charge +2 lies 0.09 eV higher, so near that a negative U isn't shown.", "At a charge of +3, its 2 nearest Si (at first 1.76 Å away) move about 0.4 Å outwards. At a charge of +1, its 2 nearest Si (at first 1.76 Å away) move about 0.05 Å inwards. At a charge of 0, with one unpaired electron and 75% of the atoms' spin on two Si, two N and three Ca, its 2 nearest Si (at first 1.76 Å away) move about 0.05 Å inwards. At a charge of −1, its 2 nearest Si (at first 1.76 Å away) move about 0.05 Å outwards.", "At a charge of +3 the defect can capture an electron from the conduction-band bottom, which frees 3.32 eV. The atoms then move, by 5.5 amu^½ Å in mass-weighted distance, and give 1.48 eV to phonons, so the emission peaks at 1.84 eV. Of that relaxation, 0.22 eV is the correction for the cell's size, mostly for the ions' polarisation beyond it. The motion and its forces are only those within the cell. By the forces that set off that motion, the phonons' mean energy is 54 meV, and so the Huang–Rhys factor is 27. That makes the band 0.67 eV wide at half its height in the cold, and 0.76 eV at 300 K. The two states' parabolas cross 0.57 eV up, which is the classical barrier to capture without light. Any error in HSE06's gap passes into these energies. This capture is at the level (+3/+2), 1.42 eV above the valence-band top and 3.32 eV below the conduction-band bottom. That isn't among the levels above, since the state at a charge of +2 misses being stable by 0.09 eV where it comes nearest. In that state, with one unpaired electron and 64% of the atoms' spin on five N and one Si, its 2 nearest Si (at first 1.76 Å away) move about 0.2 Å outwards. Stiff modes rule the phonons' mean energy, so the Huang–Rhys factor is a lower bound. The electron is taken from its band's edge, though by this method it first traps itself in this crystal, by perhaps 0.20 eV, which would lower the zero-phonon line by as much. In our tests in GaN, this method's emission peaks were 0.15 to 0.9 eV too low.", "With the Fermi level at the conduction-band bottom, Si on N's site and a distant vacancy of Si together cost 2.4 eV less, so there this vacancy may turn into such a pair. A separate search, for the crystal's doping limits, found this defect lower, with a formation energy at the valence-band top of 6.21 eV at a charge of −1, 10.83 eV at −2 and 15.78 eV at −3, though perhaps on another site. So a stable charge or a level may be missing or wrong here.", "N₂ is taken as no richer than at 1000 K and 1 bar, and all else is at 0 K. With the Fermi level less than 1.08 eV above the valence-band top its energy is below zero, so it would form until it had pushed the Fermi level back.", "The charge 0 is stable by only 0.03 eV, which is within this method's error, so it may not be stable at all. HSE06 often makes so wide a gap too narrow, by a few tenths of an eV or, in the widest, by over 2 eV, so levels may lie further from one edge or both than is given, and one just inside the true gap may be missed. The edges' error also passes into the formation energies of charged states, and of those with a shallow or localised carrier.", "The remaining notes are on the crystal's structure and ground state.", "The crystal lies 14 meV per atom above another structure of this formula, one from our own calculations in space group P2_12_12_1."]}, "run_times": {"this_property": ["Our DFT code, r²SCAN single point (64 atoms, 16 k-points): 15 s on 16 vCPUs (AMD EPYC).", "Our DFT code, HSE06 single point with band energies (64 atoms, 8 k-points, bands at 1 k-point): 3.4 min on 32 vCPUs (AMD EPYC).", "Our DFT code, r²SCAN single point with band energies (64 atoms, 30 k-points, bands at 4 k-points): 25 s on 16 vCPUs (AMD EPYC).", "Our DFT code, r²SCAN DFPT Γ-point phonons, permittivity and Born charges with their ground state (64 atoms, 16 k-points, further k-points of its own for the field's response): 5.7 min on 16 vCPUs (AMD EPYC).", "pydefect, finite-size charge corrections, 19 runs: 2 to 4 s each on 4 vCPUs, summing to 52 s.", "Its runs, timed or not, include those on the perfect crystal, and any on an element, but not those behind its hull of competing phases."]}}